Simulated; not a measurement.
{"fragment": "Rh(acac)3", "formula": "RhC15H21O6", "covered_by": "B*, 37 in the cell, or 23.5 a nm²", "abbreviations": {"acac": "acetylacetonate, C5H7O2"}, "face": "Rh(111)", "about": "Part of a network of reactions for the thermal atomic layer deposition of Rh on itself. The slab was cut from the crystal at rev-vdW-DF2's lattice (a = 3.811 Å), and is 6.6 Å thick, with its lowest 50% of atoms held. In rev-vdW-DF2's tests of this slab with Cl, CO and an adatom, a finer k-mesh than the energies' moved an energy of adsorption by up to 0.01 eV (0.6%), a wider cell (where the site was the same) by 0.04 eV (2.1%), and more held layers by 0.06 eV (3.0%), where the percentages are of those energies' mean size. The clean slab has no moment in rev-vdW-DF2, but r²SCAN+rVV10 has a magnetic state that is 3 meV an atom lower, which isn't used.", "method": "Plane-wave PAW DFT in our DFT code. rev-vdW-DF2 made the structures and vibrations, from starts that learned potentials proposed, and r²SCAN+rVV10, optB88-vdW and RPBE are single points on those structures. optB88-vdW is close kin to rev-vdW-DF2, so their agreement shows little. RPBE has no dispersion, so it binds large fragments too weakly, to the slab and to each other. A star marks what is adsorbed. Energies are electronic, with no zero-point energy unless they say so. PET-MAD ran with D3 dispersion. The slab is Rh100, with its lowest 50 atoms held, in a cell of 1.57 nm² by 30 Å, with a dipole correction. Its k-mesh is 2×2 shifted for structures and 3×3 for energies, which are extrapolated from a Gaussian smearing of 0.2 eV. Each energy had a search for lower electronic states. rev-vdW-DF2's also tested for a magnet, and the other methods have spin only where it found one. In a bond or a structure the slab's atoms are marked (s) and the layer's (l), and z is from the slab's highest atom under the layer alone. Atoms count as bonded within 1.22 times the sum of their covalent radii plus 0.1 Å, and hollows of different stacking aren't told apart. Wavenumbers are with the slab held still, so by the reduced mass the stretch of a bond to one of its atoms is too low, by up to about half where that atom is much the lighter. The layer is held still too, so the stretch of a heavy atom's bond to one of its light atoms can be several times too low. The layer serves as the surface. Its atoms stay near their places in the lowest arrangement found in which all touch the slab, and none of the slab's moves by over about 1.8 Å. Each energy is taken against that layer alone. Whatever the equation names is added to the whole layer. Whether such a layer would form, or last at a process's temperature, isn't tested here.", "the_layer_alone_in_rev-vdW-DF2": {"copies_by_their_bonds": {"B to 3 Rh": 19, "B to 2 Rh": 11, "B to 1 Rh": 7}, "contacts_of_bonding_length_between_copies": {"B–B": 61}}, "known_errors": ["Against 9 binding energies of H, O and small molecules on Ru, Rh and Ir, derived from measurements, the mean absolute error was 0.33 eV (29% of the mean size) in rev-vdW-DF2, 0.49 (43%) in r²SCAN+rVV10, 0.33 (29%) in optB88-vdW and 0.29 (25%) in RPBE. In rev-vdW-DF2, all of them were too strong. RPBE's error is mostly that of NH₃ and two alkanes, which it binds too weakly or not at all. In rev-vdW-DF2, 7 differences between them of over 0.2 eV (0.61 on average) were 25% off, and 100% had the right sign. So rev-vdW-DF2 missed our pass mark (0.2 eV and 25%, with differences under 50% off and 85% right in sign). Trends between faces are barely tested. No measured case had a halogen, a precursor or a large ligand, or was on Mo or a compound.", "In all 26 whole reactions that were checked against tabulated enthalpies (of metal halides, carbonyls and RuO₄), all four methods put the way from the gaseous precursor to the film too far uphill, by a mean 1.6 to 1.9 eV a molecule (47% to 57% of the mean size). Their spread doesn't show this error, and how it's shared among the steps is unknown.", "That check is of clean faces. Among spectators only two values were checked, water's binding among O on Ru and CO's barrier to burning among O on Rh (with 0.44 of a layer, against the measured 0.5), and the mean absolute error was 0.18 eV (20% of the mean size) in rev-vdW-DF2, 0.33 (37%) in r²SCAN+rVV10, 0.18 (21%) in optB88-vdW and 0.27 (30%) in RPBE. These are too few for a pass.", "A lower arrangement may exist. A fragment that is no step's reactant has seldom had such a start.", "Of 161 random states and tops on covered faces, a search twice as long from another seed found one lower by over 0.1 eV for 29 (18%), by 1.12 eV at most, and only a higher one for 25. It found one for 1 of the 2 that had none.", "In 14 random cases with no spin in the narrower cells, VASP's r²SCAN+rVV10 gave the saddles' heights over their two ends within 0.008 eV of this program's on average (1.0% of their mean size), and 0.04 eV at worst."], "search": "The learned potential PET-MAD relaxed 112 starts, and then 96 changes to the lowest. The starts brought the free molecule down onto the layer, so a lower form may lie behind a barrier. Another learned potential relaxed the lowest again, with more starts. DFT relaxed 4 of the proposed structures.", "reaction": "Rh(acac)3(g) → Rh(acac)3*", "its_energy_eV": {"covered": {"rev-vdW-DF2": -1.58, "r²SCAN+rVV10": -1.72, "optB88-vdW": -1.75, "RPBE": 0.25, "range": "2.00 eV, 151% of their mean size (0.17 eV without RPBE)", "signs": "differ, but only by RPBE's"}, "clean": {"rev-vdW-DF2": -2.44, "r²SCAN+rVV10": -3.27, "optB88-vdW": -2.52, "RPBE": 1.55}}, "rise_from_the_clean_face_eV": {"rev-vdW-DF2": 0.86, "r²SCAN+rVV10": 1.55, "optB88-vdW": 0.77, "RPBE": -1.3, "range": "2.85 eV, 254% of their mean size (0.78 eV without RPBE)", "signs": "differ, but only by RPBE's"}, "in_rev-vdW-DF2": {"bonded": "C to 1 B", "bonded_on_the_clean_face": "C to 1 Rh (×5); O to 1 Rh (×3)", "bonds_to_the_slab_Å": {"C22–B(l)": [1.7]}, "own_bonds_Å": {"C2–C6": 1.51, "Rh1–O7": 1.99, "C6–O7": 1.28, "C6–C8": 1.41, "C8–C10": 1.4, "C10–C11": 1.51, "Rh1–O15": 2.02, "C10–O15": 1.28, "C16–C20": 1.49, "Rh1–O21": 2.02, "C20–O21": 1.25, "C20–C22": 1.49, "C22–C24": 1.47, "C24–C25": 1.49, "Rh1–O29": 2.02, "C24–O29": 1.26, "C30–C34": 1.5, "Rh1–O35": 1.99, "C34–O35": 1.28, "C34–C36": 1.41, "C36–C38": 1.4, "C38–C39": 1.51, "Rh1–O43": 1.99, "C38–O43": 1.29}, "bader_charge_e": 0.1, "bader_charges_e": {"Rh1": 1.42, "C2": 0.02, "C6": 0.74, "O7": -1.03, "C8": -0.05, "C10": 0.75, "C11": 0.02, "O15": -1.06, "C16": -0.0, "C20": 0.85, "O21": -1.05, "C22": -0.41, "C24": 0.84, "C25": 0.01, "O29": -1.05, "C30": 0.01, "C34": 0.74, "O35": -1.04, "C36": -0.04, "C38": 0.72, "C39": 0.03, "O43": -1.03}, "work_function_eV": {"the_layer_alone": 5.3, "with_it": 3.62}, "structure_Å": "Rh1 0.00 0.00 6.01; C2 1.17 2.58 9.18; H3 0.28 3.23 9.16; H4 1.45 2.39 10.22; H5 1.98 3.12 8.67; C6 0.87 1.31 8.43; O7 0.46 1.51 7.23; C8 1.07 0.07 9.06; H9 1.42 0.10 10.08; C10 0.87 -1.21 8.50; C11 1.14 -2.43 9.34; H12 1.87 -3.08 8.82; H13 1.53 -2.18 10.33; H14 0.21 -3.01 9.45; O15 0.46 -1.47 7.32; C16 3.82 -0.69 4.17; H17 4.32 0.01 4.84; H18 3.84 -0.26 3.15; H19 4.36 -1.65 4.11; C20 2.40 -0.88 4.58; O21 1.91 -0.02 5.35; C22 1.66 -2.04 4.03; H23 2.31 -2.93 4.05; C24 0.29 -2.39 4.44; C25 -0.15 -3.81 4.28; H26 0.43 -4.36 3.52; H27 -1.22 -3.86 4.05; H28 0.01 -4.30 5.26; O29 -0.56 -1.58 4.88; C30 -1.25 3.47 3.98; H31 -2.22 3.95 3.82; H32 -0.75 3.32 3.01; H33 -0.60 4.15 4.56; C34 -1.36 2.18 4.72; O35 -0.30 1.45 4.69; C36 -2.55 1.86 5.40; H37 -3.40 2.51 5.21; C38 -2.75 0.79 6.28; C39 -4.13 0.51 6.81; H40 -4.51 -0.41 6.34; H41 -4.83 1.33 6.59; H42 -4.10 0.33 7.89; O43 -1.86 -0.03 6.73; B(l) 1.48 -1.82 2.35"}, "notes_on_the_results": {"doubts": ["Rh(acac)3* moves an atom of the slab or the layer by 0.85 Å, so it doesn't simply lie on the face as that was cut."]}, "run_times": ["a search for a fragment's layers with the learned potential PET-MAD (137 atoms): 9,647 s on 16 vCPUs (Intel Xeon).", "anneals by molecular dynamics, and relaxations with a learned potential, and not DFT (137 atoms): 132 s on one shared H100.", "relaxations with a learned potential, and not DFT, 2 runs (137 to 180 atoms): 2 to 63 s each on one shared H100.", "rev-vdW-DF2 relaxation of a slab in our DFT code, 9 runs (137 to 180 atoms): 223 to 2,536 s each on 16 vCPUs (AMD EPYC, Intel Xeon).", "rev-vdW-DF2 single point on a slab in our DFT code, with a search for lower electronic states, 2 runs (137 atoms): 84 to 3,332 s each on 16 vCPUs (AMD EPYC, Intel Xeon).", "a search for a fragment's poses with the learned potential PET-MAD (180 atoms): 2,679 s on 16 vCPUs (AMD EPYC).", "a run of our DFT code that needed more memory, 2 runs (137 to 180 atoms): 249 to 416 s each on 16 vCPUs (AMD EPYC).", "rev-vdW-DF2 single point on a slab in our DFT code, with a search for lower electronic states, 2 runs (137 to 180 atoms): 531 to 586 s each on 32 vCPUs (AMD EPYC).", "r²SCAN+rVV10 single point on a slab in our DFT code, with a search for lower electronic states, 2 runs (137 to 180 atoms): 478 to 770 s each on 16 vCPUs (AMD EPYC).", "optB88-vdW single point on a slab in our DFT code, with a search for lower electronic states, 2 runs (137 to 180 atoms): 154 to 201 s each on 16 vCPUs (AMD EPYC).", "RPBE single point on a slab in our DFT code, with a search for lower electronic states, 2 runs (137 to 180 atoms): 216 to 437 s each on 16 vCPUs (AMD EPYC, Intel Xeon).", "rev-vdW-DF2 force constants of an adsorbate by finite differences in our DFT code, 8 runs (180 atoms): 1,437 to 5,677 s each on 16 vCPUs (AMD EPYC, Intel Xeon)."]}